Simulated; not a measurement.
{"formula": "CeHoH2I4", "space_group": "P-6m2", "property": "relaxed structure and formation energy", "method": {"name": "r²SCAN+rVV10", "program": "Our DFT code, and our DFT code for spin–orbit coupling", "known_error": "On layered crystals in our tests, it missed measured formation enthalpies by 0.08 eV per atom and volumes by 1.9% on average. Its competing phases and elements may have used any of our builds. Put on one zero, their energies agreed within 0.13 meV per atom in nine of ten, but about one magnetic run in fifty ended in another state."}, "notes": ["A learned potential took the relaxation's first steps, and DFT finished it. No distortion of lower symmetry was looked for, except any that an order of spins or orbitals brings, so the crystal may be unstable against one.", "The values with spin–orbit coupling rest on a further run, with no atom moved and the spins started along c. All the others leave it out. In our tests on six compounds, our DFT code and VASP differed by 0.01 eV per atom on average in the coupling's effect on the formation energy.", "The hull is built from a list of measured and predicted phases of these elements, in the same method. Most of those were relaxed by a learned potential and then loosely by DFT, which in a few left the potential's cell as it was.", "The formation energy leaves out zero-point energy, which matters with so much hydrogen.", "A label such as H1 counts that element's sites, in the structure's order.", "Our list of phases has no other structure of this formula, so none was compared.", "Ho is calculated as trivalent, with its 4f electrons held in the core, so their moment and levels are left out. Its PAW file is pslibrary's, regenerated with an added f projector that was set by agreement with VASP.", "Beside the open 4f shell of trivalent Ce, Eu or Yb, the gap in r²SCAN+rVV10 usually opens at the 4f levels, and was 4 to 8 times too narrow in our tests on five oxides.", "r²SCAN+rVV10 can choose the wrong magnetic order, or give one to a crystal that really has none.", "The moment on Ce is the spin alone, without the orbital moment, which opposes the spin and is usually larger."], "caution": "Some of these results are doubtful; see the notes after them.", "values": {"formation_energy_eV_per_atom": -1.39, "energy_above_hull_meV_per_atom": 11, "band_gap_eV": 0.8, "gap_is_direct": false, "least_direct_gap_eV": 0.83, "density_g_per_cm3": 6.15, "volume_Å3_per_atom": 27.52, "magnetic_order_without_the_4f_moments_of_Ho": "ferromagnetic", "kind_of_order_is_decided_in_this_method": false, "net_moment_without_the_4f_moments_of_Ho_μB_per_formula_unit": 1.0, "formation_energy_with_spin_orbit_eV_per_atom": -1.377, "band_gap_with_spin_orbit_eV": 0.71, "dimensions_of_bonding": 2, "is_polar": false, "nearest_neighbours_Å": {"Ce–H": 2.34, "Ho–H": 2.34, "Ho–I": 3.12, "Ce–I": 3.21}, "neighbours": {"Ce": "3 H at 2.34 Å and 6 I at 3.21 Å [CeH₃I₆ tricapped trigonal prism]", "Ho": "3 H at 2.34 Å and 6 I at 3.12 Å", "H1": "3 Ce at 2.34 Å", "H2": "3 Ho at 2.34 Å", "I1": "3 Ho at 3.12 Å", "I2": "3 Ce at 3.21 Å"}, "lowest_mixture_of_other_formulas": [{"formula": "CeHI2", "space_group": "P6_3/mmc", "share_of_atoms": 0.5, "formation_energy_eV_per_atom": -1.418, "structure_is_from": "OQMD"}, {"formula": "HoHI2", "space_group": "P6_3/mmc", "share_of_atoms": 0.5, "formation_energy_eV_per_atom": -1.383, "structure_is_from": "OQMD"}], "energy_above_that_mixture_meV_per_atom": 11}, "structure": {"cell": {"a": 4.054, "c": 15.465}, "sites": [["Ce", "1a", 0, 0, 0], ["Ho", "1b", 0, 0, 0.5], ["H", "1c", "1/3", "2/3", 0], ["H", "1f", "2/3", "1/3", 0.5], ["I", "2h", "1/3", "2/3", 0.3666], ["I", "2i", "2/3", "1/3", 0.1425]], "relaxed_in": "r²SCAN+rVV10", "before_relaxation": {"source": "a calculated one from the Open Quantum Materials Database", "space_group": "P-6m2", "cell": {"a": 4.094, "c": 16.699}, "sites": [["Ce", "1a", 0, 0, 0], ["Ho", "1b", 0, 0, 0.5], ["H", "1c", "1/3", "2/3", 0], ["H", "1f", "2/3", "1/3", 0.5], ["I", "2h", "1/3", "2/3", 0.3761], ["I", "2i", "2/3", "1/3", 0.1337]]}}, "notes_on_the_results": {"notes": ["The earlier builds can't add it with PAW files that hold 4f electrons in the core. The runs started from the ground state's moments, but not from its filling of the f orbitals, and may have ended in another. The two runs' gaps are 0.79 eV with the coupling and 0.87 eV without it, and the gap that is given adds that change to the ground state's own. The run with the coupling was started afresh, and also from the state without it. The starts ended within 0.1 meV per atom of each other, and the first is given.", "Through its 3 H and 6 I, Ce shares faces with 6 Ce. Through its 3 H and 6 I, Ho shares faces with 6 Ho.", "The strongest bonds, judged by their lengths, form layers, and the shortest contact between those is I–I at 4.18 Å.", "The formation energy is relative to fcc Ce, hcp Ho (with weak ferromagnetic 5d moments in r²SCAN+rVV10; another order or stacking of that metal may lie slightly lower), H₂ molecules and solid I₂.", "Formation energies here have false steps from one lanthanide to the next. The energy above the hull mostly cancels these steps. r²SCAN leaves the 4f electron of trivalent Ce at the Fermi level, which can make an insulator a metal. A partly filled 4f shell has several states in r²SCAN, and a calculation can end in one that is up to 0.1 eV per atom above the lowest. These calculations overstate the lanthanides' contraction. In our r²SCAN tests against measured cells, insulators' volumes were typically 2% too large with Pr or Nd and 1 to 2% too small with Dy to Tm, against 0.5% too large with Y, La or Lu.", "The magnetic order is undecided, since an order that lay near or below parallel spins in rougher runs has no final run on this structure.", "A distortion to a lower symmetry shifts atoms by up to 0.01 Å, which is averaged out in the structure that is given.", "The band gap is indirect, from A to M. Both edges of the gap belong to the majority spin. The least direct gap within one spin lies at a point near k = (0.21, 0.21, 0.48). Here k is in the reciprocal axes of the conventional cell."]}, "run_times": {"relaxation_and_ground_state": ["The learned potential PET-OMat, first guess at the structure, which DFT may not use (8 atoms): 6 s on 4 vCPUs (Intel Xeon).", "Our DFT code, r²SCAN+rVV10 single point, 7 runs (spin-polarised): from 40 s (8 atoms, 98 k-points, light settings) to 2.7 min (8 atoms, 400 k-points) on 4 vCPUs (Intel Xeon), summing to 8.8 min.", "Our DFT code, r²SCAN+rVV10 single point, 7 runs (spin-polarised): from 42 s (16 atoms, 48 k-points, light settings) to 9.3 min (32 atoms, 48 k-points) on 16 vCPUs (Intel Xeon), summing to 17 min.", "Our DFT code, r²SCAN+rVV10 relaxation, 12 runs (spin-polarised): from 2.0 min (8 atoms, 243 k-points, 6 steps) to 33 min (32 atoms, 20 k-points, 6 steps) on 16 vCPUs (Intel Xeon), summing to 1.8 h.", "Our DFT code, r²SCAN+rVV10 relaxation (32 atoms, 48 k-points, spin-polarised, 4 steps): 8.4 min on 32 vCPUs (AMD EPYC).", "Our DFT code, r²SCAN+rVV10 single point (8 atoms, 98 k-points, light settings): 10 s on 4 vCPUs (Intel Xeon).", "Our DFT code, r²SCAN+rVV10 single point with band energies, 2 runs (8 atoms, 200 k-points, spin-polarised): 98 s (bands at 42 k-points) and 2.0 min (bands at 131 k-points) on 16 vCPUs (Intel Xeon).", "Our DFT code, r²SCAN+rVV10 single point with band energies (8 atoms, 48 k-points, bands at 16 k-points, spin-polarised): 56 s on 4 vCPUs (Intel Xeon).", "Our DFT code, r²SCAN+rVV10+SOC single point with band energies, 2 runs (8 atoms, 48 k-points, bands at 16 k-points, with a search for the band edges over many further k-points): 1.8 min and 4.3 min (after an SCF without the coupling) on 4 vCPUs (Intel Xeon).", "Together these used 39 vCPU-hours."]}}